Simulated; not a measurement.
{"formula": "LiLa2TaO6", "space_group": "P2_1/c", "property": "relaxed structure and formation energy", "method": {"name": "r²SCAN", "program": "dft", "known_error": "On oxides and halides in our tests, it missed measured formation enthalpies by 0.07 eV per atom and volumes by 1% on average. Its competing phases and elements may have used any of our builds. Put on one zero, their energies agreed within 0.13 meV per atom in nine of ten, but about one magnetic run in fifty ended in another state."}, "notes": ["A learned potential took the relaxation's first steps, and DFT finished it. No distortion of lower symmetry was looked for, except any that an order of spins or orbitals brings, so the crystal may be unstable against one.", "The values with spin–orbit coupling rest on a further run, with no atom moved. All the others leave it out.", "The hull is built from a list of measured and predicted phases of these elements, in the same method. Most of those were relaxed by a learned potential and then loosely by DFT, which in a few left the potential's cell as it was.", "In our tests the cohesive energies of 22 transition metals missed by 0.4 eV per atom on average, and a compound carries its elements' errors in proportion.", "A label such as O1 counts that element's sites, in the structure's order.", "The formation energy is relative to bcc Li, double hcp La, bcc Ta and O₂ molecules.", "Our list of phases has no other structure of this formula, so none was compared.", "In a wide-gap oxide of Ti, V, Nb, Ta, Mo or W, the gap in r²SCAN is typically 0 to 15% below the measured edge of absorption, by our tests."], "structure": {"cell": {"a": 5.625, "b": 5.774, "c": 9.723, "beta": 125.03}, "sites": [["Li", "2a", 0, 0, 0], ["La", "4e", 0.2378, 0.0498, 0.7481], ["Ta", "2d", 0.5, 0, 0.5], ["O", "4e", 0.1684, 0.1905, 0.454], ["O", "4e", 0.26, 0.7163, 0.4478], ["O", "4e", 0.354, 0.0313, 0.2602]], "relaxed_in": "r²SCAN", "before_relaxation": {"source": "a calculated one from the Open Quantum Materials Database", "space_group": "P2_1/c", "cell": {"a": 5.604, "b": 5.75, "c": 9.687, "beta": 124.97}, "sites": [["Li", "2a", 0, 0, 0], ["La", "4e", 0.2371, 0.05, 0.7481], ["Ta", "2d", 0.5, 0, 0.5], ["O", "4e", 0.1653, 0.1926, 0.453], ["O", "4e", 0.2568, 0.714, 0.4464], ["O", "4e", 0.3554, 0.0323, 0.2586]]}}, "values": {"formation_energy_eV_per_atom": -3.394, "energy_above_hull_meV_per_atom": 3, "cohesive_energy_eV_per_atom": 6.84, "band_gap_eV": 4.47, "gap_is_direct": false, "least_direct_gap_eV": 4.55, "density_g_per_cm3": 7.21, "volume_Å3_per_atom": 12.93, "magnetic_order": "none", "formation_energy_with_spin_orbit_eV_per_atom": -3.394, "band_gap_with_spin_orbit_eV": 4.46, "least_direct_gap_with_spin_orbit_eV": 4.52, "dimensions_of_bonding": 3, "is_polar": false, "nearest_neighbours_Å": {"Ta–O": 1.98, "Li–O": 2.15, "La–O": 2.39}, "neighbours": {"Li": "6 O (2 at 2.15 and 4 at 2.19 Å) [LiO₆ octahedron]", "La": "8 O at 2.39 to 2.84 Å [2 more O at 3.32 to 3.41 Å]", "Ta": "6 O (2 at 1.98 and 4 at 1.99 Å) [TaO₆ octahedron]", "O1": "1 Ta at 1.98 Å, 1 Li at 2.19 Å and 3 La (1 at 2.42, 1 at 2.70 and 1 at 2.78 Å)", "O2": "1 Ta at 1.99 Å, 1 Li at 2.19 Å and 3 La (1 at 2.42, 1 at 2.68 and 1 at 2.84 Å)", "O3": "1 Ta at 1.99 Å, 1 Li at 2.15 Å and 2 La at 2.39 and 2.49 Å"}, "shortest_distances_of_other_pairs_Å": {"Li–La": 3.26, "La–Ta": 3.28, "La–La": 3.95, "Li–Ta": 3.98}, "lowest_mixture_of_other_formulas": [{"formula": "La3TaO7", "space_group": "Cmcm", "share_of_atoms": 0.733, "formation_energy_eV_per_atom": -3.646, "structure_is_from": "the Materials Project"}, {"formula": "Li3TaO4", "space_group": "C2/c", "share_of_atoms": 0.267, "formation_energy_eV_per_atom": -2.71, "structure_is_from": "the Materials Project"}], "energy_above_that_mixture_meV_per_atom": 3}, "notes_on_the_results": {"notes": ["Through its 6 O, Li shares faces with 2 La, edges with 4 La, and corners with 2 La and 6 Ta. Through its 8 O, La shares faces with 1 Li and 1 Ta, edges with 2 Li, 4 La and 2 Ta, and corners with 1 Li, 6 La and 1 Ta. Through its 6 O, Ta shares faces with 2 La, edges with 4 La, and corners with 6 Li and 2 La.", "No moments survive from a start with parallel spins.", "The band gap is indirect, from a point near k = (0, 0.47, 0) to Γ. The least direct gap lies at a point near k = (0.2, 0, −0.2). Here k is in the reciprocal axes of the conventional cell."]}, "run_times": {"relaxation_and_ground_state": ["r²SCAN single point, 2 runs (20 atoms): 11 s (24 k-points) and 14 s (36 k-points, spin-polarised) on 4 vCPUs (AMD EPYC).", "r²SCAN single point (20 atoms, 150 k-points): 11 s on 16 vCPUs (AMD EPYC).", "r²SCAN relaxation (20 atoms, 36 k-points, 6 steps): 7 s on 16 vCPUs (AMD EPYC).", "r²SCAN single point with band energies, 2 runs (20 atoms, 36 k-points): 7 s (bands at 44 k-points) and 10 s (bands at 96 k-points) on 16 vCPUs (AMD EPYC).", "r²SCAN single point with band energies (20 atoms, 36 k-points, bands at 9 k-points): 13 s on 4 vCPUs (AMD EPYC).", "r²SCAN+SOC single point with band energies (20 atoms, 24 k-points, bands at 13 k-points): 17 s on 16 vCPUs (AMD EPYC).", "Together these used 16 vCPU-minutes."]}}